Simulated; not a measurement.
{"formula": "W3Te2Se2S2", "space_group": "P3m1", "property": "phonon spectrum", "method": {"name": "harmonic phonons by finite displacements in r²SCAN+rVV10", "program": "Our DFT code for the forces and phonopy 4.13 for the interpolation, with our own scripts for the force constants and sums", "known_error": "In our tests of r²SCAN, 11 of 136 crystals with a measured structure had an imaginary mode, and in 7 crystals whose lowest mode was at 20i to 73i cm⁻¹, VASP's lay within 9 cm⁻¹ of it."}, "notes": ["The force constants are from frozen waves at 4 distinct wavevectors, on a superlattice that is at least 6 Å across. The softest waves were calculated again with more k-points.", "The electrons are smeared by 0.15 eV, which weakens any anomaly that comes from the Fermi surface.", "The zone's boundary is listed only where a wave doubles the cell.", "In a metal an imaginary mode can depend on the functional: in our test on a compound without moments, one of about 70i cm⁻¹ in r²SCAN was a real 75 in PBEsol.", "The k-points can move a metal's low modes far: in our tests a denser mesh raised one by half in one metal, and made a large imaginary one real in another.", "The dispersion's lines are in the reciprocal axes of the conventional cell, and run from Γ up to the wave that doubles the primitive cell. A point with * is interpolated, which is least sure for the lowest branches, and can make a real mode imaginary. On a superlattice under 10 Å across, a low mode with * can be off by half or more, as one was in our test of HfVGe.", "A negative frequency is an imaginary one.", "The values leave out spin–orbit coupling."], "caution": "Some of these results are doubtful; see the notes after them.", "structure": {"cell": {"a": 3.323, "c": 20.614}, "sites": [["W", "1a", 0, 0, 0], ["W", "1a", 0, 0, 0.3559], ["W", "1b", "1/3", "2/3", 0.6634], ["Te", "1b", "1/3", "2/3", 0.0916], ["Te", "1b", "1/3", "2/3", 0.9083], ["Se", "1a", 0, 0, 0.583], ["Se", "1a", 0, 0, 0.7438], ["S", "1b", "1/3", "2/3", 0.2824], ["S", "1b", "1/3", "2/3", 0.4293]], "relaxed_in": "r²SCAN+rVV10", "starting_structure": "a calculated one from the Alexandria database"}, "values": {"has_imaginary_modes": true, "most_imaginary_frequency_cm-1": -9, "most_imaginary_at": "A", "highest_frequency_cm-1": 412, "optical_frequencies_at_gamma_cm-1": [5, 5, 19, 19, 28, 34, 123, 123, 174, 174, 183, 200, 200, 246, 246, 252, 253, 278, 278, 307, 329, 329, 411, 412], "frequencies_at_zone_boundary_cm-1": {"A": [-9, -9, 11, 11, 16, 18, 18, 19, 37, 123, 123, 174, 174, 182, 200, 200, 246, 246, 252, 253, 278, 278, 307, 329, 329, 411, 412], "M": [72, 84, 98, 120, 121, 124, 129, 129, 146, 159, 169, 192, 194, 203, 212, 216, 229, 229, 239, 256, 264, 295, 310, 318, 337, 342, 394], "L": [72, 84, 98, 120, 121, 124, 129, 129, 146, 159, 169, 192, 194, 203, 212, 216, 229, 229, 239, 256, 264, 295, 310, 318, 337, 342, 394]}, "dispersion_cm-1": {"(ζ, 0, 0)": {"ζ = 0": [0, 0, 0, 5, 5, 19, 19, 28, 34, 123, 123, 174, 174, 183, 200, 200, 246, 246, 252, 253, 278, 278, 307, 329, 329, 411, 412], "ζ = 1/4*": [59, 69, 74, 75, 77, 81, 82, 99, 116, 135, 160, 170, 183, 200, 202, 216, 226, 238, 243, 266, 282, 287, 303, 321, 334, 376, 403], "ζ = 1/2": [72, 84, 98, 120, 121, 124, 129, 129, 146, 159, 169, 192, 194, 203, 212, 216, 229, 229, 239, 256, 264, 295, 310, 318, 337, 342, 394]}, "(ζ, ζ, 0)": {"ζ = 0": [0, 0, 0, 5, 5, 19, 19, 28, 34, 123, 123, 174, 174, 183, 200, 200, 246, 246, 252, 253, 278, 278, 307, 329, 329, 411, 412], "ζ = 1/3*": [67, 115, 124, 127, 127, 134, 136, 158, 158, 159, 173, 177, 204, 208, 209, 211, 219, 224, 242, 249, 265, 308, 310, 315, 328, 331, 391], "ζ = 1/2": [72, 84, 98, 120, 121, 124, 129, 129, 146, 159, 169, 192, 194, 203, 212, 216, 229, 229, 239, 256, 264, 295, 310, 318, 337, 342, 394]}, "(0, 0, ζ)": {"ζ = 0": [0, 0, 0, 5, 5, 19, 19, 28, 34, 123, 123, 174, 174, 183, 200, 200, 246, 246, 252, 253, 278, 278, 307, 329, 329, 411, 412], "ζ = 1/4*": [-7, -7, 9, 9, 9, 19, 19, 25, 36, 123, 123, 174, 174, 182, 200, 200, 246, 246, 252, 253, 278, 278, 307, 329, 329, 411, 412], "ζ = 1/2": [-9, -9, 11, 11, 16, 18, 18, 19, 37, 123, 123, 174, 174, 182, 200, 200, 246, 246, 252, 253, 278, 278, 307, 329, 329, 411, 412]}}, "density_of_states": {"bin_width_cm-1": 25, "percent_of_modes": [0, 2, 7, 7, 10, 8, 8, 6, 13, 9, 6, 5, 7, 6, 1, 3, 1], "percent_imaginary": "<0.1"}, "mean_frequency_cm-1": null, "zero_point_energy_meV_per_atom": null, "vibrational_entropy_J_per_K_mol_atoms": null, "isochoric_heat_capacity_J_per_K_mol_atoms": null}, "ground_state": {"method": "r²SCAN+rVV10", "program": "our DFT code", "energy_above_hull_meV_per_atom": 81, "magnetic_order": "none"}, "notes_on_the_results": {"notes": ["There are imaginary modes at 1 of the 4 wavevectors that were calculated. The lowest calculated mode is 9i cm⁻¹ at A. It has 56% of its kinetic energy on W, 23% on Te and 11% on Se, and moves the atoms mostly perpendicular to c. So the crystal, as calculated, would probably distort at 0 K, unless zero-point motion prevents it. Heat can make such a structure stable, which harmonic phonons can't show.", "The sums over the modes don't count as values, since they need every mode to be real. With every imaginary mode taken as a real one of the same size, the sums over the zone give a mean frequency of 201 cm⁻¹, a zero-point energy of 37.3 meV per atom, and at 298 K an entropy of 30.3 and a heat capacity of 22.8 J/(K·mol of atoms).", "It's calculated as a metal, without LO–TO splitting, so if the real crystal has a gap, the top of each band of modes may be too low.", "The remaining notes are on the crystal's structure and ground state.", "In r²SCAN+rVV10, a gap as narrow as this crystal's is often half the real one, or less.", "Spin–orbit coupling takes the ground state's density of states at the Fermi level from 0.00 to 0.04 per eV per atom."]}, "run_times": {"this_property": ["Our DFT code, r²SCAN+rVV10 single point, 74 runs: from 27 s (9 atoms, 648 k-points) to 3.3 min (18 atoms, 900 k-points) on 16 vCPUs, summing to 93 min.", "phonopy, phonon spectrum and thermal properties from given force constants (9 atoms): 1 s on 4 vCPUs (Intel Xeon).", "phonopy, phonon density of states from given force constants (9 atoms): 2 s on 4 vCPUs (Intel Xeon).", "phonopy, phonon dispersion from given force constants (9 atoms): 1 s on 4 vCPUs (Intel Xeon).", "Together these used 25 vCPU-hours."]}}